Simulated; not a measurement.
{"formula": "SrRhSn3", "space_group": "I4mm", "property": "electric field gradients and quadrupole couplings", "method": {"name": "r²SCAN", "program": "dft", "known_error": "In our tests on 74 crystals, 83 quadrupole couplings of various elements lay typically 10% from the measured ones, and within 25% four times in five, though small ones can be far off."}, "notes": ["The gradients are for atoms at rest. Vzz is the tensor's principal value of largest size. A coupling is the size of eQVzz/h, for the isotope's tabulated quadrupole moment Q (Stone, IAEA, INDC(NDS)-0833, 2021). A site's number counts its element's sites in the structure's order.", "Spin–orbit coupling is left out, which can move the gradients at and beside Sn. In our tests it moved some heavy elements' by next to nothing, and Bi's in Bi₂Se₃ by over half."], "caution": "Some of these results are doubtful; see the notes after them.", "values": {"sites": {"Sr": {"Vzz_1e21_V_per_m2": 1.13, "asymmetry": 0.0, "Vzz_axis": "along c (towards a neighbouring Rh)", "isotope": "87Sr", "quadrupole_coupling_size_MHz": 8.33, "highest_NQR_line_MHz": 1.39}, "Rh": {"Vzz_1e21_V_per_m2": -0.45, "asymmetry": 0.0}, "Sn1": {"Vzz_1e21_V_per_m2": -13.2, "asymmetry": 0.0}, "Sn2": {"Vzz_1e21_V_per_m2": 23.0, "asymmetry": 0.27}}}, "structure": {"cell": {"a": 4.812, "c": 11.085}, "sites": [["Sr", "2a", 0, 0, 0], ["Rh", "2a", 0, 0, 0.3459], ["Sn", "2a", 0, 0, 0.5756], ["Sn", "4b", 0, 0.5, 0.2501]], "relaxed_in": "r²SCAN", "starting_structure": "a calculated one from the Alexandria database"}, "ground_state": {"method": "r²SCAN", "program": "dft", "energy_above_hull_meV_per_atom": 8, "magnetic_order": "none"}, "notes_on_the_results": {"notes": ["At Rh, Sn1 and Sn2, a coarser mesh of k-points may change the gradient by up to a quarter, or by 0.04 × 10²¹ V/m² where it is small."]}, "run_times": {"this_property": ["r²SCAN single point with electric field gradients, 2 runs (5 atoms): 22 s (1,600 k-points) and 46 s (3,200 k-points) on 4 vCPUs (AMD EPYC)."]}}